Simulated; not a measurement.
{"formula": "C8H6BrN", "space_group": "P-1", "property": "effective masses", "method": {"name": "r²SCAN+rVV10 without spin–orbit coupling or phonons, as the bare bands' conductivity masses, averaged over each edge's carriers at 300 K", "program": "The DFT code and BoltzTraP2 26.3.1"}, "notes": ["A carrier's mass is the harmonic mean over directions.", "The distance to the next band is the least at one k-point, among the states within 0.1 eV of the edge.", "Coordinates of k are in the reciprocal axes of the conventional cell.", "The remaining notes are on the crystal's structure and ground state.", "In a crystal of molecules, the gap in r²SCAN+rVV10 was typically 35 to 45% narrower than by G₀W₀ in our tests."], "caution": "Some of these results are doubtful; see the notes after them.", "values": {"electron_mass_mₑ": 3.5, "electron_masses_by_direction_mₑ": {"at 15° from [11−1]": 1.8, "at 9° from [011]": 5.5, "at 16° from [1−10]": 8.1}, "electron_density_of_states_mass_mₑ": 4.6, "effective_density_of_conduction_states_at_300_K_per_cm3": 2.5e+20, "conduction_bottom_at": "Γ", "distance_to_the_next_conduction_band_eV": 0.16, "hole_mass_mₑ": 5.3, "hole_masses_by_direction_mₑ": {"at 5° from [11−1]": 2.1, "at 7° from [1−1−1]": 15, "at 2° from [101]": 44}, "hole_density_of_states_mass_mₑ": 8.1, "effective_density_of_valence_states_at_300_K_per_cm3": 5.8e+20, "valence_top_at": "zone-boundary point k = (0, 0, 0.5)", "distance_to_the_next_valence_band_eV": 0.07}, "structure": {"cell": {"a": 7.144, "b": 7.736, "c": 8.005, "alpha": 74.05, "beta": 62.63, "gamma": 96.87}, "sites": [["C", "2i", 0.1132, 0.2617, 0.4567], ["C", "2i", 0.1564, 0.2529, 0.1297], ["C", "2i", 0.1732, 0.358, 0.2418], ["C", "2i", 0.2108, 0.3399, 0.9316], ["C", "2i", 0.2452, 0.5537, 0.1507], ["C", "2i", 0.2827, 0.5364, 0.8397], ["C", "2i", 0.2977, 0.6416, 0.9527], ["C", "2i", 0.3385, 0.6234, 0.636], ["H", "2i", -0.0627, 0.1865, 0.5505], ["H", "2i", 0.1014, 0.1009, 0.1985], ["H", "2i", 0.1483, 0.3621, 0.5183], ["H", "2i", 0.2038, 0.1588, 0.4673], ["H", "2i", 0.2003, 0.2584, 0.8442], ["H", "2i", 0.2633, 0.6368, 0.2343], ["N", "2i", 0.3837, 0.6891, 0.469], ["Br", "2i", 0.3931, 0.9066, 0.8313]], "relaxed_in": "r²SCAN+rVV10", "starting_structure": "a measured one from the Crystallography Open Database"}, "ground_state": {"method": "r²SCAN+rVV10", "program": "dft", "energy_above_hull_meV_per_atom": 311, "magnetic_order": "none"}, "notes_on_the_results": {"notes": ["HSE06 puts the valence top at zone-boundary point k = (0.5, 0, 0), so the holes' masses may differ from these.", "The remaining notes are on the crystal's structure and ground state.", "The crystal's relaxation moved far from the starting structure.", "Its volume ends 8% smaller than in the measured structure from which it began. The calculation leaves out thermal and zero-point expansion."], "on_the_method": {"known_error": "We have no test on crystals of molecules or on bands as narrow as its electrons' and holes', whose masses depend strongly on the functional, and whose real carriers often hop as small polarons."}}, "run_times": {"this_property": ["r²SCAN+rVV10 single point with band energies, 6 runs (32 atoms, 36 k-points): from 7 s (bands at 1 k-point) to 18 s (bands at 320 k-points) on 16 vCPUs (AMD EPYC), summing to 72 s.", "BoltzTraP2, band interpolation and Boltzmann transport (32 atoms, 5 bands, 506 irreducible k-points): 6 s on 4 vCPUs (AMD EPYC).", "Together these used 20 vCPU-minutes."]}}